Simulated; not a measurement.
{"formula": "KGeBrF2", "space_group": "P2_1/m", "property": "Bader charges", "method": {"name": "r²SCAN+rVV10, with Bader's analysis of the density", "program": "our DFT code", "known_error": "In our tests on over 100 crystals, our DFT code's and VASP's mean charges of an element differed by 0.01 e in the median, and by about 0.3 e at most, in perchlorates, where our DFT code's match a calculation with all the electrons."}, "notes": ["A Bader charge is not an oxidation state: in a salt it's usually smaller, and in an alloy it also counts how the atoms share the space.", "Our own script averages the atoms' charges, and gives any maximum of the density on a bond between two like atoms of a non-metal or metalloid to those atoms.", "The remaining notes are on the crystal's structure and ground state.", "The gap of a halide in r²SCAN+rVV10 is typically 25 to 35% too narrow, by our tests."], "structure": {"cell": {"a": 5.824, "b": 6.087, "c": 6.954, "beta": 109.64}, "sites": [["K", "2e", 0.1192, 0.25, 0.3334], ["Ge", "2e", 0.3498, 0.25, 0.8841], ["Br", "2e", 0.7651, 0.25, 0.8232], ["F", "4f", 0.2347, 0.0363, 0.6911]], "relaxed_in": "r²SCAN+rVV10", "starting_structure": "a calculated one, made by putting other elements into a structure from the Materials Project or the Crystallography Open Database and relaxing it with the learned potential PET-OMat"}, "values": {"mean_charges_e": {"K": 0.89, "Ge": 1.31, "Br": -0.65, "F": -0.78}, "mean_basin_volumes_Å3": {"K": 20.6, "Ge": 20.1, "Br": 38.7, "F": 16.8}}, "ground_state": {"method": "r²SCAN+rVV10", "program": "our DFT code", "energy_above_hull_meV_per_atom": 69, "magnetic_order": "none"}, "notes_on_the_results": {"notes": ["The basins leave out 3% of the cell, where the density is under 0.001 electrons per bohr³."]}, "run_times": {"this_property": ["Our DFT code, r²SCAN+rVV10 single point with Bader charges (10 atoms, 160 k-points): 28 s on 4 vCPUs (Intel Xeon)."]}}